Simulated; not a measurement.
{"formula": "Ti12InSn3", "space_group": "Pmmm", "property": "Bader charges", "method": {"name": "r²SCAN, with Bader's analysis of the density", "program": "our DFT code", "known_error": "In our tests on over 100 crystals, our DFT code's and VASP's mean charges of an element differed by 0.01 e in the median, and by about 0.3 e at most, in perchlorates, where our DFT code's match a calculation with all the electrons."}, "notes": ["A Bader charge is not an oxidation state: in a salt it's usually smaller, and in an alloy it also counts how the atoms share the space.", "Our own script averages the atoms' charges, and gives any maximum of the density on a bond between two like atoms of a non-metal or metalloid to those atoms.", "Electrons between the atoms, as in an electride, count as an atom's unless the density has a maximum there.", "The values leave out spin–orbit coupling.", "The remaining notes are on the crystal's structure and ground state.", "r²SCAN can give a metal moments that are too large, or that the real one lacks, and can choose the wrong order."], "structure": {"cell": {"a": 5.273, "b": 5.274, "c": 10.546}, "sites": [["Ti", "2i", 0.2502, 0, 0], ["Ti", "2j", 0.25, 0, 0.5], ["Ti", "2r", 0, 0.5, 0.1253], ["Ti", "2r", 0, 0.5, 0.3751], ["Ti", "4v", 0.5, 0.2499, 0.2499], ["In", "1f", 0.5, 0.5, 0], ["Sn", "1h", 0.5, 0.5, 0.5], ["Sn", "2q", 0, 0, 0.2503]], "relaxed_in": "r²SCAN", "starting_structure": "a calculated one from the Alexandria database"}, "values": {"mean_charges_e": {"Ti": 0.59, "In": -1.67, "Sn": -1.81}, "mean_basin_volumes_Å3": {"Ti": 14.9, "In": 27.5, "Sn": 29.1}}, "ground_state": {"method": "r²SCAN", "program": "our DFT code", "energy_above_hull_meV_per_atom": 3, "magnetic_order": "ferromagnetic"}, "run_times": {"this_property": ["Our DFT code, r²SCAN single point with Bader charges (16 atoms, 384 k-points, spin-polarised): 7.1 min on 32 vCPUs (AMD EPYC)."]}}